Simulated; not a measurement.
{"formula": "LaZnAsO", "space_group": "P4/nmm", "property": "lattice thermal conductivity", "of": {"temperature_K": 600}, "method": {"name": "the phonons' Boltzmann equation with three-phonon, four-phonon and isotope scattering, and wave-like tunnelling between branches, on forces from r²SCAN", "program": "The DFT code, phono3py 4.13 and FourPhonon 1.3, with our own scripts for the force constants", "known_error": "In our test of r²SCAN near 300 K on 7 crystals with such strongly damped phonons, it was typically a factor of 1.4 from the measured value, and mostly too low."}, "notes": ["The crystal is taken as perfectly ordered, and any mixing of its elements on one kind of site, as in a solid solution, would usually lower the conductivity, and greatly if their masses differ widely.", "The conductivity is a mean over directions, for the perfect lattice as it is at 0 K, whether or not that survives to this temperature.", "The force constants were fitted to the forces in 90 randomly displaced supercells, with Born charges found by perturbation theory with r²SCAN.", "The strongest bonds set the cubic forces' share, which says little of a loosely held atom.", "The carriers' medians are weighted by the heat that each mode carries, and that of the free path needn't be the product of the other two. These medians follow whichever modes still carry the heat, so more scattering can raise them.", "The carriers' speed along a direction is only its part that way, and the figures that name no direction are of the mean.", "Branches are counted from the lowest at each wavevector.", "The phonons' mesh has 1,183 wavevectors, and a listed mode's share of the heat is that of all its equivalent wavevectors together. The modes nearest Γ also stand for the longer waves that the mesh misses, so their shares, and those of the lowest frequencies, depend on the mesh.", "Tunnelling between branches is in the conductivity, and is left out of the shares of the heat and of the medians.", "The grains' walls are taken to scatter every phonon. The values by axis within one grain have the bulk crystal's tunnelling.", "Wavevectors q are in the reciprocal axes of the conventional cell."], "caution": "Some of these results are doubtful; see the notes after them.", "values": {"conductivity_W_per_m_K": 3.0, "conductivity_by_axis_W_per_m_K": {"a": 3.7, "b": 3.7, "c": 1.6}, "isotopically_pure_conductivity_W_per_m_K": 3.0, "conductivity_in_100_nm_grains_W_per_m_K": 2.4, "conductivity_by_axis_within_one_100_nm_grain_W_per_m_K": {"a": 3.1, "b": 3.1, "c": 0.97}, "frequency_below_which_heat_is_carried_in_100_nm_grains_cm-1": {"50%": 73, "90%": 351}, "percent_of_heat_by_the_lowest_three_branches_in_100_nm_grains": 51, "lattice_thermal_diffusivity_mm2_per_s": 1.4, "isochoric_heat_capacity_MJ_per_m3_K": 2.12, "heat_carriers": {"median_free_path_nm": 9.2, "median_speed_km_per_s": 2.4, "median_lifetime_ps": 4.7, "percent_of_heat_capacity_that_carries_half_the_heat": 2.5}, "heat_carriers_along_the_best_direction": {"median_speed_km_per_s": 1.9, "median_lifetime_ps": 3.8, "percent_of_heat_capacity_that_carries_half_the_heat": 2.4}, "heat_carriers_along_the_worst_direction": {"median_speed_km_per_s": 1.8, "median_lifetime_ps": 20, "percent_of_heat_capacity_that_carries_half_the_heat": 0.16}, "frequency_below_which_heat_is_carried_cm-1": {"50%": 62, "90%": 340}, "percent_of_heat_by_frequency_cm-1": {"0 to 50": 41, "50 to 100": 34, "100 to 150": 6, "150 to 200": 2, "200 to 250": 0, "250 to 300": 1, "300 to 350": 8, "350 to 400": 4, "over 400": 4}, "percent_of_heat_by_branch": {"1": 17, "2": 19, "3": 25, "4": 5, "5": 6, "6": 4, "7 to 24": 25}, "modes_that_carry_the_most_heat": [{"branch": 3, "at": "q = (1/13, 0, 0)", "equivalent_wavevectors": 4, "frequency_cm-1": 32, "speed_km_per_s": 5.0, "lifetime_ps": 32, "percent_of_heat": 5.1}, {"branch": 3, "at": "q = (0, 0, 1/7)", "equivalent_wavevectors": 2, "frequency_cm-1": 20, "speed_km_per_s": 3.7, "lifetime_ps": 110, "percent_of_heat": 4.0}, {"branch": 3, "at": "q = (1/13, 0, 1/7)", "equivalent_wavevectors": 8, "frequency_cm-1": 36, "speed_km_per_s": 4.5, "lifetime_ps": 13, "percent_of_heat": 2.8}, {"branch": 1, "at": "q = (1/13, 0, 1/7)", "equivalent_wavevectors": 8, "frequency_cm-1": 20, "speed_km_per_s": 2.4, "lifetime_ps": 48, "percent_of_heat": 2.7}, {"branch": 2, "at": "q = (1/13, 0, 0)", "equivalent_wavevectors": 4, "frequency_cm-1": 16, "speed_km_per_s": 2.5, "lifetime_ps": 46, "percent_of_heat": 1.9}, {"branch": 2, "at": "q = (1/13, 1/13, 0)", "equivalent_wavevectors": 4, "frequency_cm-1": 28, "speed_km_per_s": 3.0, "lifetime_ps": 36, "percent_of_heat": 1.7}, {"branch": 3, "at": "q = (1/13, 1/13, 0)", "equivalent_wavevectors": 4, "frequency_cm-1": 41, "speed_km_per_s": 4.2, "lifetime_ps": 17, "percent_of_heat": 1.6}, {"branch": 3, "at": "q = (1/13, 1/13, 1/7)", "equivalent_wavevectors": 8, "frequency_cm-1": 44, "speed_km_per_s": 3.9, "lifetime_ps": 10, "percent_of_heat": 1.5}], "heat_capacity_weighted_anharmonic_linewidth_percent_of_frequency": 4.5, "cubic_forces_at_classical_thermal_displacements_percent_of_harmonic": 25, "four_phonon_percent_of_heat_carrying_phonons_scattering": 13, "tunnelling_percent_of_conductivity": 6}, "structure": {"origin_choice": 2, "cell": {"a": 4.09, "c": 9.109}, "sites": [["La", "2c", 0.25, 0.25, 0.3662], ["Zn", "2a", 0.75, 0.25, 0], ["As", "2c", 0.25, 0.25, 0.8314], ["O", "2b", 0.75, 0.25, 0.5]], "relaxed_in": "r²SCAN", "starting_structure": "a calculated one from the Materials Project"}, "ground_state": {"method": "r²SCAN", "program": "dft", "energy_above_hull_meV_per_atom": 0, "magnetic_order": "none"}, "notes_on_the_results": {"notes": ["The conductivity would be 15% higher without four-phonon scattering, and 2% lower in the relaxation-time approximation.", "Our own correction for the longest sound waves, which phono3py's mesh samples poorly, gives 9% of the conductivity.", "Tunnelling isn't calculated again for the mean values without four-phonon scattering, with one isotope of each element and in grains, but is held at 0.19 W/(m K).", "By the fitted force constants, the lowest optical mode at Γ is 60 cm⁻¹, moving the atoms mostly perpendicular to c, with 43% of its kinetic energy on La, 36% on Zn and 18% on As; and the lowest mode of the waves that double the cell, at Z, is 37 cm⁻¹, moving the atoms mostly perpendicular to c, with 89% of its kinetic energy on La. Under 40 cm⁻¹ the fit can be off by tens of cm⁻¹, and can hide a weak instability.", "At 600 K its phonons are strongly damped. Heat then also shifts their frequencies, which is left out, and can change the value by a third or more.", "A separate calculation of its harmonic spectrum, by frozen waves, found no imaginary mode at its own wavevectors.", "The remaining notes are on the crystal's structure and ground state.", "At its size, the gap in r²SCAN is typically 20 to 40% too narrow, by our tests, and can be under half the real one."]}, "run_times": {"this_property": ["Drawing of randomly displaced supercells: 1 s on 4 vCPUs (AMD EPYC).", "r²SCAN single point, 85 runs: from 11 s (24 atoms, 12 k-points) to 68 s (32 atoms, 12 k-points) on 4 vCPUs, summing to 33 min.", "r²SCAN single point, 9 runs (40 atoms): from 9 s (12 k-points) to 37 s (3×3×3 k-mesh) on 16 vCPUs, summing to 2.2 min.", "r²SCAN DFPT permittivity and Born charges with their ground state (8 atoms, 144 k-points, 1,152-point k-mesh for the density and further k-points of its own for the field's response): 2.0 min on 4 vCPUs (Intel Xeon 6975P-C).", "phono3py and FourPhonon, phonon Boltzmann transport with three-phonon scattering and randomly sampled four-phonon processes, after a fit of force constants to given forces (8 atoms, 1,183 three-phonon q-points): 2.2 min on 16 vCPUs (AMD EPYC).", "Together these used 3.5 vCPU-hours."]}}